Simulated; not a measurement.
{"formula": "NaZnPO4", "space_group": "P2_1/c", "property": "dielectric response", "method": {"name": "r²SCAN perturbation theory, at 0 K", "program": "dft", "known_error": "In our tests against measurements, in r²SCAN, electronic permittivities of main-group and closed-shell compounds were typically 4% too high (65 crystals), and static ones under 20 were 4% off (85, mostly measured at room temperature)."}, "notes": ["The indices and the reflectance, at normal incidence, hold well below the gap and above the vibrations, and the polarisability is by Clausius and Mossotti's relation. A single permittivity is a mean over directions, and the single index and the reflectance follow from the mean electronic permittivity. The principal indices are listed lowest first, and the birefringence is their spread.", "Tensors have x along a and y in the plane of a and b, and a Born tensor is that of the atom at its site's listed position, with a row for each direction of the field. An element's sites are numbered in the structure's order.", "The listed frequencies are harmonic, at Γ and transverse, with each degenerate set given once. Stability away from Γ wasn't calculated.", "The remaining notes are on the crystal's structure and ground state.", "The gap in r²SCAN is typically 20 to 30% too narrow, by our tests."], "values": {"static_permittivity": 5.35, "electronic_permittivity": 2.41, "ionic_permittivity": 2.95, "refractive_index": 1.55, "principal_refractive_indices": [1.545, 1.553, 1.555], "birefringence": 0.01, "reflectance_below_the_gap": 0.047, "electronic_polarisability_Å3_per_formula_unit": 7.27, "static_permittivity_tensor": [[5.43, 0, -0.24], [0, 5.8, 0], [-0.24, 0, 4.83]], "electronic_permittivity_tensor": [[2.41, 0, 0], [0, 2.42, 0], [0, 0, 2.39]], "born_charges_e": [{"site": "Na", "mean": 1.08, "tensor": [[1.05, 0.01, -0.02], [0.01, 1.07, -0.06], [0.02, -0.06, 1.12]]}, {"site": "Zn", "mean": 2.07, "tensor": [[2.12, 0.12, 0.12], [-0.03, 2.1, -0.08], [-0.14, 0.26, 1.99]]}, {"site": "P", "mean": 3.27, "tensor": [[3.31, 0.1, -0.37], [-0.09, 3.28, 0.36], [0.28, 0.11, 3.21]]}, {"site": "O1", "mean": -1.6, "tensor": [[-2.4, 0.24, -0.32], [0.23, -1.03, 0], [-0.42, 0.12, -1.38]]}, {"site": "O2", "mean": -1.65, "tensor": [[-1.21, 0.03, -0.19], [0.03, -1.69, 0.63], [-0.31, 0.54, -2.05]]}, {"site": "O3", "mean": -1.57, "tensor": [[-1.84, -0.34, 0.7], [-0.2, -1.31, 0.27], [0.55, 0.4, -1.56]]}, {"site": "O4", "mean": -1.59, "tensor": [[-1.02, -0.2, 0.07], [-0.24, -2.42, 0.36], [0.02, 0.28, -1.32]]}], "infrared_active_frequencies_cm-1": [76, 89, 116, 125, 135, 145, 150, 152, 161, 170, 186, 215, 217, 246, 259, 277, 280, 341, 344, 361, 368, 391, 398, 508, 515, 522, 524, 597, 598, 636, 643, 958, 959, 1000, 1008, 1043, 1050, 1108, 1150], "permittivity_that_each_adds": [0.06, 0.0, 0.18, 0.0, 0.13, 0.05, 0.14, 0.21, 0.01, 0.17, 0.02, 0.13, 0.41, 0.25, 0.04, 0.05, 0.21, 0.15, 0.0, 0.02, 0.02, 0.08, 0.02, 0.04, 0.0, 0.02, 0.03, 0.05, 0.01, 0.02, 0.04, 0.04, 0.01, 0.11, 0.07, 0.14, 0.01, 0.05, 0.0], "other_optical_frequencies_cm-1": [67, 73, 78, 85, 98, 117, 120, 131, 139, 142, 157, 171, 191, 192, 216, 219, 225, 243, 275, 284, 333, 334, 366, 366, 393, 406, 516, 516, 533, 535, 602, 606, 647, 661, 959, 960, 999, 1035, 1039, 1054, 1055, 1089], "highest_polar_longitudinal_frequency_cm-1": 1161}, "structure": {"cell": {"a": 5.201, "b": 9.957, "c": 8.991, "beta": 124.95}, "sites": [["Na", "4e", 0.2007, 0.1164, 0.4841], ["Zn", "4e", 0.3019, 0.6699, 0.5068], ["P", "4e", 0.4202, 0.0983, 0.2195], ["O", "4e", 0.1126, 0.1265, 0.202], ["O", "4e", 0.3055, 0.6441, 0.087], ["O", "4e", 0.4164, 0.1745, 0.0701], ["O", "4e", 0.4724, 0.553, 0.714]], "relaxed_in": "r²SCAN", "starting_structure": "a calculated one from the Materials Project"}, "ground_state": {"method": "r²SCAN", "program": "dft", "energy_above_hull_meV_per_atom": 0, "magnetic_order": "none"}, "notes_on_the_results": {"notes": ["Of the 2.95 that the ions add to the mean permittivity, 0.41 comes from the vibration at 217 cm⁻¹ (kinetic energy 41% Na, 31% O and 22% Zn) and 0.25 from that at 246 cm⁻¹ (49% Na, 30% Zn and 18% O). The lowest vibration that adds 0.1 or more is at 116 cm⁻¹ (70% O, 15% Na and 14% Zn), and adds 0.18. The polar vibrations' mean frequency, weighted by what each adds and taken over inverse squares, is 207 cm⁻¹. That leaves out those under 116 cm⁻¹, which together add only 0.06.", "The lowest optical vibration's kinetic energy is 44% Zn, 35% O and 12% P, and the highest one's 59% O and 41% P.", "The structure's symmetry forbids piezoelectricity."]}, "run_times": {"this_property": ["r²SCAN DFPT Γ-point phonons, permittivity and Born charges with their ground state (28 atoms, 24 k-points, further k-points of its own for the field's response): 45 s on 16 vCPUs (AMD EPYC)."]}}